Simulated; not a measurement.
{"formula": "Tl3VS4", "space_group": "I-43m", "property": "the gap, split-off energies, and Rashba and valley splittings of an insulator", "method": {"name": "a study of the band edges with spin–orbit coupling, starting from the crystal as relaxed in r²SCAN+rVV10", "program": "dft", "settings": {"functional": "r2SCAN"}, "run_in": "r²SCAN with spin–orbit coupling", "as_run": ["The DFT code calculated the crystal again in r²SCAN with spin–orbit coupling, self-consistently and with no atom moved."], "in_general": "The DFT code finds the band edges self-consistently with spin–orbit coupling, on the ground state's structure. A Rashba or other linear coefficient is half the slope at which the spins' branches part, from where time reversal joins them. In r²SCAN, split-off energies lie typically 5% under the measurements in Carrier and Wei (arXiv:cond-mat/0403409). One giant Rashba splitting matches Sakano's photoemission (arXiv:1205.3005). The gaps are too narrow. The DFT code gives the levels and spins. Our own scripts take their differences and slopes, and take the crystal field out of a split-off energy by Hopfield's model."}, "notes": ["The DFT code calculated the crystal again in r²SCAN with spin–orbit coupling, self-consistently and with no atom moved."], "structure": {"cell": {"a": 7.503}, "sites": [["Tl", "6b", 0, 0.5, 0.5], ["V", "2a", 0, 0, 0], ["S", "8c", 0.1657, 0.1657, 0.1657]], "relaxed_in": "r²SCAN+rVV10", "starting_structure": "a measured one from the Crystallography Open Database"}, "values": {"band_gap_with_spin–orbit_coupling_in_r²SCAN_in_eV": 2.1, "split-off_energy_of_the_valence_edge_in_r²SCAN_in_eV": null, "spin_splitting_at_the_valence_edge_in_r²SCAN_in_meV": 0, "linear_coefficient_of_the_valence_edge's_spin_splitting_in_r²SCAN_in_eV_Å": 0.11, "share_of_Rashba's_pattern_in_the_valence_edge's_spins_in_r²SCAN_in_%": 40, "share_of_the_valence_edge's_spins_on_one_axis_in_r²SCAN_in_%": 99, "overall_share_of_the_valence_edge's_spins_on_one_axis_in_r²SCAN_in_%": 33, "split-off_energy_of_the_conduction_edge_in_r²SCAN_in_eV": null, "spin_splitting_at_the_conduction_edge_in_r²SCAN_in_meV": 0, "linear_coefficient_of_the_conduction_edge's_spin_splitting_in_r²SCAN_in_eV_Å": 0.05, "share_of_Rashba's_pattern_in_the_conduction_edge's_spins_in_r²SCAN_in_%": 28, "share_of_the_conduction_edge's_spins_on_one_axis_in_r²SCAN_in_%": 95, "overall_share_of_the_conduction_edge's_spins_on_one_axis_in_r²SCAN_in_%": 33, "valley_splitting_of_the_valence_edge_in_r²SCAN_in_meV": 0}, "notes_on_the_results": {"notes": ["Band gap with the coupling: 2.10 eV, direct, at N, against 2.12 eV without it.", "Without the coupling, neither edge is a threefold level that lies clear of the other bands, so no split-off energy is given.", "Spins at the valence edge: the band's two branches lie within 1 meV of each other. Near N they part by 2αk, with a linear coefficient α of 0.11 eV Å along [1 1 0] and next to nothing across it. The spins keep mostly to one axis, along [1 −1 0]. Their component along it makes up 99% of their squared length, with each direction of k weighted by its splitting squared. By the same measure, Rashba's pattern makes up 40%. The points that are equivalent to it, or nearly, have other axes, and over them all the share is 33%.", "Spins at the conduction edge: the band's two branches lie within 1 meV of each other. Near N they part by 2αk, with a linear coefficient α of 0.05 eV Å along [1 −1 0] and next to nothing across it. The spins keep mostly to one axis, along [1 1 0]. Their component along it makes up 95% of their squared length, with each direction of k weighted by its splitting squared. By the same measure, Rashba's pattern makes up 28%. The points that are equivalent to it, or nearly, have other axes, and over them all the share is 33%."]}, "run_times": {"this_calculation": ["r²SCAN single point, 2 runs (8 atoms): 3 s (4×4×4 k-mesh) and 6 s (6×6×6 k-mesh) on 4 vCPUs (AMD EPYC).", "r²SCAN single point with band energies, 2 runs (8 atoms, 4×4×4 k-mesh): 5 s (bands at 16 k-points) and 6 s (bands at 32 k-points) on 4 vCPUs (AMD EPYC).", "r²SCAN+SOC single point with band energies (8 atoms, 4×4×4 k-mesh, with a search for the band edges over many further k-points): 14 s on 16 vCPUs (AMD EPYC).", "Together these used 5.1 vCPU-minutes."]}}